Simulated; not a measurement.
{"formula": "P", "space_group": "Pm", "property": "piezoelectric response", "method": {"name": "r²SCAN+rVV10, from the Berry phases and stresses of strained cells, the Born charges and the vibrations at Γ, at 0 K, with the response to a field in r²SCAN", "program": "dft", "known_error": "In our tests of r²SCAN on three crystals like wurtzite, d₃₃ was 2 to 20% from the measured one, and a soft crystal's coefficients, or those whose electrons' and atoms' parts largely cancel, can be much further off."}, "notes": ["The coefficients are the independent ones of one domain, in Voigt's notation, with x along a and y in the plane of a and b. e is for a held strain, and d for a free crystal. Both change sign in the inverted crystal.", "The remaining notes are on the crystal's structure and ground state.", "The gap in r²SCAN+rVV10 is typically 20 to 30% too narrow, by our tests."], "structure": {"cell": {"a": 5.585, "b": 7.289, "c": 6.255, "beta": 104.17}, "sites": [["P", "1a", 0, 0, 0], ["P", "1a", 0.3861, 0, 0.208], ["P", "2c", 0.0705, 0.2347, 0.7938], ["P", "2c", 0.4468, 0.1546, 0.7661], ["P", "2c", 0.4698, 0.2365, 0.4317], ["P", "2c", 0.8625, 0.1571, 0.4599]], "relaxed_in": "r²SCAN+rVV10", "starting_structure": "a calculated one from the Alexandria database"}, "values": {"largest_longitudinal_e_C_per_m2": null, "largest_longitudinal_d_pC_per_N": null, "largest_shear_d_pC_per_N": null, "size_of_hydrostatic_d_pC_per_N": null, "largest_longitudinal_g_mV_m_per_N": null, "largest_thickness_coupling_k2_percent": null, "largest_shear_thickness_coupling_k2_percent": null, "largest_clamped_film_e31f_C_per_m2": null, "largest_harvesting_figure_GPa": null, "e_C_per_m2": null, "d_pC_per_N": null}, "ground_state": {"method": "r²SCAN+rVV10", "program": "dft", "energy_above_hull_meV_per_atom": 98, "magnetic_order": "none"}, "notes_on_the_results": {"notes": ["No reliable coefficients were found. With the atoms free, the lowest eigenvalue of the elastic constants, which counts a shear's constant twice, is −10.4 GPa, and still −6.8 GPa with the vibrations and strains stiffened by their likely error, so in this method the structure is mechanically unstable. The lowest eigenvalue belongs to a strain in the proportions ε₄ = 1, ε₆ = −0.2, with x along a and y in the plane of a and b. What the strained cells gave in r²SCAN+rVV10 follows. Those numbers are for a cell that is held in this shape, and don't count as results. Elastic constants, with the atoms free and no field: C₁₁ = 73.0, C₁₂ = −1.1, C₁₃ = 15.8, C₂₂ = 17.8, C₂₃ = −0.3, C₃₃ = 59.6, C₄₄ = −5.2, C₅₅ = 30.8, C₆₆ = −4.6, C₁₅ = 18.0, C₂₅ = −0.3, C₃₅ = 8.5 and C₄₆ = 0.1 GPa. Piezoelectric stress coefficients, with x along a and y in the plane of a and b: e₁₁ = 0.48, e₁₂ = 0.02, e₁₃ = 0.01, e₁₅ = −0.02, e₂₄ = 0.00, e₂₆ = 0.02, e₃₁ = −0.04, e₃₂ = 0.00, e₃₃ = −0.33 and e₃₅ = 0.03 C/m².", "The remaining notes are on the crystal's structure and ground state.", "The crystal lies 98 meV per atom above another structure of this formula, in space group P2/c."]}, "run_times": {"this_property": ["r²SCAN+rVV10 finite-difference Γ-point phonons with their ground state (10 atoms, 60 k-points): 55 s on 16 vCPUs (AMD EPYC).", "r²SCAN DFPT permittivity and Born charges with their ground state (10 atoms, 60 k-points, 150-point k-mesh for the density and further k-points of its own for the field's response): 70 s on 16 vCPUs (Intel Xeon).", "r²SCAN+rVV10 single point with Berry-phase polarisation, 9 runs (10 atoms, 180 k-points): 5 to 13 s each on 16 vCPUs, summing to 67 s.", "Together these used 51 vCPU-minutes."]}}